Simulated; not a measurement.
{"formula": "Ir3Si7", "space_group": "Im-3m", "property": "surface energy and band edges", "of": {"face": "(2 1 1)", "termination": "half a plane of Si, with 2 Si at 0.86 Å beneath it as cut"}, "method": {"name": "r²SCAN on a slab, with HSE06 for the band edges that are marked so", "program": "dft", "known_error": "In our tests on ten faces, ionisation energies were on average 0.4 eV off in HSE06 and 0.8 in r²SCAN, and up to 1.1 and 1.7 too low (MgO), and seven faces' affinities 0.3 and 0.4 eV off on average, and up to 0.9 and 1.2; the surface energy is untested."}, "notes": ["The band edges given are the crystal's own.", "Broken Si–Si bonds may be left dangling, and a face that rebonds can have a far lower energy and other band edges.", "The surface stress is rough: in our test on one face of a metal, it went from 0.8 to 1.9 N/m with the mesh and the thickness.", "The cut leaves half of one plane on each side, and a face that ends in a whole plane can have very different values.", "The cut breaks 16.2 Ir–Si (2.46 to 2.50 Å), 2.3 Si–Si (2.37 Å) and 1.2 Ir–Ir (2.71 Å) bonds per nm², besides 7.0 Si–Si (2.83 Å) contacts, for the two new faces together.", "The slab is bare and stoichiometric. A learned potential (PET-OMat) chose its cut and starting positions, from which r²SCAN relaxed it, with its middle held. A reconstruction may have been missed.", "The values leave out spin–orbit coupling.", "The remaining notes are on the crystal's structure and ground state.", "In an intermetallic compound, boride, carbide or silicide of a transition metal, the gap in r²SCAN can be too wide as well as too narrow."], "caution": "Some of these results are doubtful; see the notes after them.", "values": {"surface_energy_J_per_m2": 1.41, "ionisation_energy_eV": 4.74, "electron_affinity_eV": 4.22, "ionisation_energy_hse06_eV": 4.78, "electron_affinity_hse06_eV": 4.01, "work_function_eV": 4.66, "gap_at_face_eV": 0.0, "tensile_surface_stress_averaged_over_directions_N_per_m": 0.2, "outer_atoms_move_out_from_slab_middle_A": {"Si": {"least": -0.41, "greatest": -0.11}}}, "structure": {"cell": {"a": 8.39}, "sites": [["Ir", "12e", 0.3385, 0, 0], ["Si", "12d", 0.25, 0, 0.5], ["Si", "16f", 0.1684, 0.1684, 0.1684]], "relaxed_in": "r²SCAN", "starting_structure": "a guess, made by putting other elements into another crystal's structure, and relaxing or resizing it with learned potentials", "slab": {"atoms": 100, "thickness_A": 17.1, "surface_cell": {"a": 7.27, "b": 11.86, "gamma": 90.0}}}, "ground_state": {"method": "r²SCAN", "program": "dft", "energy_above_hull_meV_per_atom": 60, "magnetic_order": "none"}, "notes_on_the_results": {"notes": ["The face has states of its own at the Fermi level. Moments or a larger reconstruction could open a gap and lower the energy.", "The band edges in HSE06 rest on its gap for the crystal, of 0.78 eV. In our tests on eight semiconductors of Ru or Ir, HSE06's gaps were 0.3 eV wider than measured on average, and r²SCAN's were the nearer in six.", "HSE06 was run on a mesh that is coarse for a slab with no gap, so its band edges are less sure.", "Another cut of this face gives 1.49 J/m², as the mean of its two sides."]}, "run_times": {"this_property": ["The learned potential PET-OMat, first guess at the structure, which DFT may not use (20 atoms): 7 s on 4 vCPUs (AMD EPYC).", "The learned potential PET-OMat, screening and relaxations of candidate slabs, 3 runs (at most 128 atoms): from 1.8 min (1 face) to 5.0 min (7 faces) on 16 vCPUs (AMD EPYC), summing to 9.2 min.", "r²SCAN single point, 24 runs: from 11 s (100 atoms, 4 k-points, cell with vacuum) to 6.0 min (100 atoms, 40 k-points, cell with vacuum) on 16 vCPUs, summing to 47 min.", "r²SCAN single point, 4 runs: from 26 s (20 atoms, 96 k-points) to 48 s (40 atoms, 9 k-points, cell with vacuum) on 4 vCPUs (Intel Xeon), summing to 2.5 min.", "r²SCAN relaxation in a fixed cell, 15 runs (cell with vacuum): from 16 s (40 atoms, 16 k-points, 6 steps) to 4.7 min (100 atoms, 20 k-points, 8 steps) on 16 vCPUs, summing to 25 min.", "HSE06 single point with band energies (20 atoms, 4×4×4 k-mesh, bands at 2 k-points): 42 s on 16 vCPUs (AMD EPYC).", "r²SCAN single point with band energies (20 atoms, 4×4×4 k-mesh, bands at 1 k-point): 9 s on 4 vCPUs (Intel Xeon).", "HSE06 single point, 5 runs (cell with vacuum): from 93 s (60 atoms, 6 k-points) to 6.6 min (80 atoms, 6 k-points) on 16 vCPUs, summing to 17 min.", "Together these used 27 vCPU-hours.", "These runs were for 6 cuts of its faces together."]}}